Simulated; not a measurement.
{"formula": "Pt2TiAl", "space_group": "I4/mmm", "property": "electric field gradients and quadrupole couplings", "method": {"name": "r²SCAN", "program": "dft", "known_error": "These runs use's own PAW data, which differ from the ground state's."}, "notes": ["The gradients are for atoms at rest. Vzz is the tensor's principal value of largest size. A coupling is the size of eQVzz/h, for the isotope's tabulated quadrupole moment Q (Stone, IAEA, INDC(NDS)-0833, 2021).", "Spin–orbit coupling is left out, which can move the gradients at and beside Pt. In our tests it moved some heavy elements' by next to nothing, and Bi's in Bi₂Se₃ by over half.", "We haven't compared a gradient at Pt with measurement, so the known error doesn't cover it."], "caution": "Some of these results are doubtful; see the notes after them.", "structure": {"cell": {"a": 4.648, "c": 5.6}, "sites": [["Pt", "4d", 0, 0.5, 0.25], ["Ti", "2a", 0, 0, 0], ["Al", "2b", 0, 0, 0.5]], "relaxed_in": "r²SCAN", "starting_structure": "a calculated one from the Alexandria database"}, "values": {"sites": {"Pt": {"Vzz_1e21_V_per_m2": -6.95, "asymmetry": 0.0, "Vzz_axis": "along c (towards a neighbouring Pt)"}, "Ti": {"Vzz_1e21_V_per_m2": -1.66, "asymmetry": 0.0, "isotope": "49Ti", "quadrupole_coupling_size_MHz": 9.91, "highest_NQR_line_MHz": 2.12}, "Al": {"Vzz_1e21_V_per_m2": -1.2, "asymmetry": 0.0, "isotope": "27Al", "quadrupole_coupling_size_MHz": 4.24, "highest_NQR_line_MHz": 1.27}}}, "ground_state": {"method": "r²SCAN", "program": "dft", "energy_above_hull_meV_per_atom": 34, "magnetic_order": "none"}, "notes_on_the_results": {"notes": ["By Löwdin's projections in the DFT code, Pt's d orbitals hold 8.98 electrons, and dxy + dx²−y² − (dxz + dyz)/2 − dz² is +0.12, with z along the axis of Vzz. These counts move charge from anions to cations, so they compare only between sites with like neighbours, and to about 0.03 electron. A positive imbalance makes Vzz more positive, but uneven p orbitals, which aren't counted, often outweigh it.", "The gradient at Pt is what is left of large parts that cancel.", "At Ti and Al, a coarser mesh of k-points may change the gradient by up to a quarter, or by 0.04 × 10²¹ V/m² where it is small.", "The remaining notes are on the crystal's structure and ground state.", "The crystal's relaxation began in space group Fmmm with 4 atoms in the primitive cell, and ended within 0.03 Å of the higher symmetry of space group I4/mmm.", "Another structure of this formula, one built by analogy with a form of TiPt₂Zn, in space group Pmmn, lies 30 meV per atom below the crystal."]}, "run_times": {"this_property": ["r²SCAN single point with electric field gradients (4 atoms, 26×26×26 k-mesh): 2.7 min on 4 vCPUs (Intel Xeon).", "r²SCAN single point with electric field gradients on a coarser k-mesh as a check (4 atoms, 19×19×19 k-mesh): 80 s on 4 vCPUs (Intel Xeon).", "r²SCAN single point (4 atoms, 3,456 k-points): 47 s on 4 vCPUs (Intel Xeon).", "Together these used 19 vCPU-minutes."]}}